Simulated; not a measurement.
{"formula": "LaTmO3", "space_group": "Pnma", "property": "point defect", "of": {"defect": "Mg on Tm's site"}, "method": {"name": "HSE06 supercell at one k-point, with the atoms held where r²SCAN left them after a search in PBEsol, and corrected for its size", "program": "VASP 6.6.1, with our DFT code for the band gap and the permittivities, and pydefect 0.10.1 for the correction", "known_error": "Only two deep acceptors' levels were checked, which were 0.06 and 0.13 eV deeper than measured; it binds localised holes less deeply than our study in r²SCAN, by up to 2 eV in the widest gaps."}, "notes": ["Charges from +1 to −1 were calculated, in a supercell of 80 atoms whose images lie 11.7 Å apart. There, at one mean-value k-point, away from Γ, VASP relaxed nine defect structures with PBEsol, and then, with r²SCAN, the best at each charge that the defect held. A relaxation stops, often at its first step in the second functional, once it is predicted to gain under 4 meV more in the first or 8 meV in the second, and that gain is counted. One that runs out of steps may have up to 50 meV left. The size correction (after Kumagai and Oba) uses a static permittivity of 27 to 38 by axis.", "This Mg has no valence electron left to give once the defect's charge is −1, so at +1 the further holes are on the host's atoms. Only the nearest neighbours are listed, so longer bonds may be left out.", "The remaining notes are on the crystal's structure and ground state.", "Tm is calculated as trivalent, with its 4f electrons held in the core, so their moment and levels are left out. Its PAW file is pslibrary's, regenerated with an added f projector that was set by agreement with VASP.", "Tm's empty 4f level may really lie below the conduction band, and narrow the gap.", "The gap in r²SCAN is usually too narrow, unless a real 4f level lies inside it."], "caution": "Some of these results are doubtful; see the notes after them.", "structure": {"cell": {"a": 6.017, "b": 8.394, "c": 5.828}, "sites": [["La", "4c", 0.0487, 0.25, 0.4854], ["Tm", "4a", 0, 0, 0], ["O", "4c", 0.4485, 0.25, 0.6212], ["O", "8d", 0.196, 0.5645, 0.6944]], "relaxed_in": "r²SCAN", "starting_structure": "a calculated one from the Materials Project"}, "values": {"host_band_gap_eV": 6.45, "stable_charges": [1, -1], "transition_levels": [{"charges": "+1/-1", "above_valence_band_eV": 0.9, "below_conduction_band_eV": 5.55}]}, "ground_state": {"method": "r²SCAN", "program": "our DFT code", "energy_above_hull_meV_per_atom": 0, "magnetic_order_without_4f_moments": "none"}, "notes_on_the_results": {"notes": ["VASP then ran HSE06 on three of the defect's structures and on the perfect cell, with the atoms held. Those are the states that were stable in r²SCAN or might become so, and the hybrid hasn't tested any other charge. The valence-band top is the perfect cell's highest level, moved by r²SCAN's step from its k-point to the true top, and the gap of 6.4 eV is HSE06's by our DFT code. The 4f electrons of Tm are held in the core, so any band edge, level or trapping that they would bring is left out.", "As the Fermi level rises through the gap, the defect's charge goes from +1 to −1. (+1/−1) lies 0.90 eV above the valence-band top and 5.55 eV below the conduction-band bottom. It takes more than one electron at once (negative U), and there the charge 0 lies 0.34 eV higher.", "Counting from the valence-band top, the study from r²SCAN's energies, in the same gap, has (+1/0) at 0.72 eV; (0/−1) at 0.85 eV. That study's energy at a charge of 0 isn't plain r²SCAN's, whose self-interaction tends to spread a carrier. The trapped hole's energy is taken from its orbital, as calculated in the same structure without that carrier.", "At a charge of −1, it has 6 O at 2.15 to 2.20 Å, where Tm had 6 O at 2.20 to 2.24 Å. At a charge of +1, it has 6 O at 2.00 to 2.25 Å, where Tm had 6 O at 2.20 to 2.24 Å, and 2 O atoms have moved 0.8 Å off their sites, and two O have formed a bond of 1.53 Å.", "At a charge of +1, HSE06 leaves a force of 0.9 eV/Å, net of any in the perfect cell, on an atom, so that state might gain up to some tenths of an eV by relaxing. With self-interaction taken out, the study in r²SCAN traps a hole 0.85 eV from the valence-band top, at a charge of 0. Methods can differ by half an eV or more on such a carrier, even on one structure.", "Much of the conduction-band bottom lies on La, whose 4f levels r²SCAN misplaces, so the defect's levels are less sure than usual. Not every starting structure settled in the search for a distortion that traps a hole at a charge of −1, so a lower state at a charge of 0 may have been missed.", "HSE06 often makes so wide a gap too narrow, by a few tenths of an eV or, in the widest, by over 2 eV, so levels may lie further from one edge or both than is given, and one just inside the true gap may be missed.", "The remaining notes are on the crystal's structure and ground state.", "Learned potentials relaxed some other structures of this formula and put them higher, and DFT didn't calculate them, so one may still be lower."]}, "run_times": {"this_property": ["Our DFT code, r²SCAN single point (20 atoms, 36 k-points): 16 s on 4 vCPUs (Intel Xeon Platinum 8259CL).", "Our DFT code, HSE06 single point with band energies (20 atoms, 24 k-points, bands at 2 k-points): 2.2 min on 16 vCPUs (Intel Xeon).", "Our DFT code, r²SCAN single point with band energies (20 atoms, 64 k-points, bands at 4 k-points): 24 s on 4 vCPUs (Intel Xeon 6975P-C).", "Our DFT code, r²SCAN DFPT Γ-point phonons, permittivity and Born charges with their ground state (20 atoms, 36 k-points, 144-point k-mesh for the field's response in a reduced basis): 3.9 min on 16 vCPUs (AMD EPYC).", "pydefect, finite-size charge corrections, 17 runs: 2 to 4 s each on 4 vCPUs (AMD EPYC), summing to 46 s.", "Its runs, timed or not, include those on the perfect crystal, and the semilocal search for the defect's structures."]}}